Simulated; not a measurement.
{"formula": "TlAgTe3", "space_group": "C2/c", "property": "Bader charges", "method": {"name": "r²SCAN+rVV10, with Bader's analysis of the density", "program": "our DFT code", "known_error": "In our tests on over 100 crystals, our DFT code's and VASP's mean charges of an element differed by 0.01 e in the median, and by about 0.3 e at most, in perchlorates, where our DFT code's match a calculation with all the electrons."}, "notes": ["Sites are numbered by element in the order of the structure's list, and are given only where an element's atoms differ by 0.05 e or more.", "A Bader charge is not an oxidation state: in a salt it's usually smaller, and in an alloy it also counts how the atoms share the space.", "Our own script averages the atoms' charges, and gives any maximum of the density on a bond between two like atoms of a non-metal or metalloid to those atoms.", "The values leave out spin–orbit coupling.", "The remaining notes are on the crystal's structure and ground state.", "r²SCAN+rVV10 puts Cu's and Ag's filled d levels too high, so such a compound's gap is typically 0.6 to 1.1 eV too narrow, and can close.", "With spin–orbit coupling a gap in r²SCAN+rVV10 is usually too narrow, so it needn't be nearer the real one than the gap without."], "values": {"mean_charges_e": {"Tl": 0.5, "Ag": 0.11, "Te": -0.2}, "charges_of_unlike_sites_e": {"Te1": -0.05, "Te2": -0.28}, "mean_basin_volumes_Å3": {"Tl": 31.0, "Ag": 23.1, "Te": 35.1}}, "structure": {"cell": {"a": 7.169, "b": 11.3, "c": 8.055, "beta": 101.99}, "sites": [["Tl", "4e", 0, 0.1662, 0.25], ["Ag", "4e", 0, 0.4355, 0.25], ["Te", "4e", 0, 0.7703, 0.25], ["Te", "8f", 0.251, 0.434, 0.0449]], "relaxed_in": "r²SCAN+rVV10", "starting_structure": "a calculated one from the Alexandria database"}, "ground_state": {"method": "r²SCAN+rVV10", "program": "our DFT code", "energy_above_hull_meV_per_atom": 52, "magnetic_order": "none"}, "run_times": {"this_property": ["Our DFT code, r²SCAN+rVV10 single point with Bader charges (10 atoms, 128 k-points): 8 s on 16 vCPUs (AMD EPYC)."]}}